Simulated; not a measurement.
{"formula": "CuPO4", "space_group": "Pnma", "property": "elastic stiffness", "method": {"name": "r²SCAN, from the stresses under strains of about 1% with the atoms relaxed, at 0 K", "program": "dft", "known_error": "In our tests of r²SCAN on semiconductors and insulators without moments, the bulk modulus was typically 6% from the measured one (167 crystals), and the shear modulus 4%, mostly too high (57). The strained cells have tetrahedra with Blöchl's correction."}, "notes": ["The constants are the independent ones, in Voigt's notation, with x along a and y in the plane of a and b."], "caution": "The crystal's structure or ground state is in some doubt; see the notes after the results.", "values": {"bulk_modulus_GPa": null, "shear_modulus_GPa": null, "young_modulus_GPa": null, "poisson_ratio": null, "elastically_stable": false, "elastic_constants_GPa": {"C11": 71.3, "C12": 14.8, "C13": 24.1, "C22": 341, "C23": 4.5, "C33": 30.1, "C44": -18.5, "C55": 29.2, "C66": -5.5}, "density_g_per_cm3": 3.39}, "structure": {"cell": {"a": 9.815, "b": 5.933, "c": 5.326}, "sites": [["Cu", "4c", 0.1864, 0.25, 0.1256], ["P", "4c", 0.3853, 0.25, 0.5416], ["O", "4c", 0.0406, 0.25, 0.9194], ["O", "4c", 0.3591, 0.25, 0.258], ["O", "8d", 0.1811, 0.5527, 0.1849]], "relaxed_in": "r²SCAN", "starting_structure": "a calculated one from the Materials Project"}, "ground_state": {"method": "r²SCAN", "program": "dft", "energy_above_hull_meV_per_atom": 96, "magnetic_order": "none"}, "notes_on_the_results": {"notes": ["The crystal is mechanically unstable, and has no moduli: the strain ε₄ lowers its energy.", "The remaining notes are on the crystal's structure and ground state.", "Another structure of this formula, one built by analogy with a form of AuPO₄, in space group C2/c, lies 22 meV per atom below the crystal.", "In r²SCAN, a gap as narrow as this crystal's is often half the real one, or less."]}, "run_times": {"this_property": ["r²SCAN relaxation in a fixed cell for the elastic constants, 7 runs (24 atoms, 1,092 k-points): from 36 s (1 step) to 64 s (6 steps) on 16 vCPUs (AMD EPYC), summing to 6.2 min.", "r²SCAN single point for the elastic constants (24 atoms, 1,092 k-points): 28 s on 16 vCPUs (AMD EPYC).", "Together these used 1.8 vCPU-hours."]}}